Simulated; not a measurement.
{"formula": "Ba2Zr3S8", "space_group": "C2/m", "property": "spin–orbit splittings at the band edges", "method": {"name": "r²SCAN with spin–orbit coupling", "program": "dft", "known_error": "In our tests on 11 semiconductors with no atom heavier than tellurium, r²SCAN's split-off energies were typically 5% under the measured ones (in Carrier and Wei, arXiv:cond-mat/0403409), while its gaps are usually too narrow, and its spin splittings have had only one test against measurement (Sakano et al., arXiv:1205.3005)."}, "notes": ["The bands, and so the gap, were made self-consistent with spin–orbit coupling, with no atom moved.", "The crystal has an inversion, which with time reversal keeps every level twofold, so no band's spins are split.", "Coordinates of k are in the reciprocal axes of the conventional cell.", "The remaining notes are on the crystal's structure and ground state.", "The gap in r²SCAN+rVV10 is typically 20 to 30% too narrow, by our tests."], "structure": {"cell": {"a": 14.863, "b": 7.653, "c": 6.583, "beta": 108.23}, "sites": [["Ba", "4i", 0.2637, 0, 0.8281], ["Zr", "2a", 0, 0, 0], ["Zr", "4h", 0, 0.2618, 0.5], ["S", "4i", 0.0994, 0, 0.3977], ["S", "4i", 0.39, 0, 0.5337], ["S", "8j", 0.1001, 0.2308, 0.8928]], "relaxed_in": "r²SCAN+rVV10", "starting_structure": "a calculated one from the Alexandria database"}, "values": {"r²SCAN_gap_without_the_coupling_eV": 1.83, "r²SCAN_gap_with_the_coupling_eV": 1.82, "valence_top_at": "zone-boundary point k = (0.5, 0.5, −0.5)", "conduction_bottom_at": "near k = (0, 0.15, 0.5)", "valence_spin_splitting_meV": 0, "valence_spin_splitting_coefficient_α_eV_Å": 0, "conduction_spin_splitting_meV": 0, "conduction_spin_splitting_coefficient_α_eV_Å": 0}, "ground_state": {"method": "r²SCAN+rVV10", "program": "dft", "energy_above_hull_meV_per_atom": 52, "magnetic_order": "none"}, "notes_on_the_results": {"notes": ["Without the coupling, neither edge is a threefold level that lies clear of the other bands, so no split-off energy is given."]}, "run_times": {"this_property": ["r²SCAN single point, 2 runs (13 atoms): 9 s (30 k-points) and 15 s (120 k-points) on 4 vCPUs (AMD EPYC).", "r²SCAN single point with band energies, 2 runs (13 atoms, 30 k-points): 8 s (bands at 62 k-points) and 9 s (bands at 42 k-points) on 16 vCPUs (AMD EPYC).", "r²SCAN single point with band energies (13 atoms, 30 k-points, bands at 15 k-points): 10 s on 4 vCPUs (AMD EPYC).", "r²SCAN+SOC single point with band energies (13 atoms, 30 k-points, with a search for the band edges over many further k-points): 20 s on 16 vCPUs (AMD EPYC).", "Together these used 12 vCPU-minutes."]}}